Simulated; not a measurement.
{"molecule": "HfF4", "what": "How hafnium tetrafluoride ionises, takes up an electron and breaks into ions, in the gas", "formula": "F4Hf", "about": "Each species is calculated as one molecule in vacuum, in its lowest form found. Molecules are chosen to fill series, and some have never been made.", "series": ["The ions of MF4, in the gas", "The ions of HfF3X, in the gas", "The ions of HfX4, in the gas", "The ions of HfCp₄₋ₙFₙ, in the gas", "The ions of HfH₄₋ₙFₙ, in the gas", "The ions of HfMe₄₋ₙFₙ, in the gas", "The ions of HfFₙ, in the gas", "The ions of HfF₄₋ₙClₙ, in the gas", "The ions of HfF₄₋ₙ(NH2)ₙ, in the gas", "The ions of HfF₄₋ₙ(NMe2)ₙ, in the gas", "The ions of HfF₄₋ₙ(OH)ₙ, in the gas", "Ions by the loss of F from MF4, in the gas", "Ions by the loss of F from HfF3X, in the gas", "Ions by the loss of X from HfF3X, in the gas", "Ions by the loss of X from HfX4, in the gas", "Ions by the loss of F from HfCp₄₋ₙFₙ, in the gas", "Ions by the loss of F from HfH₄₋ₙFₙ, in the gas", "Ions by the loss of F from HfFₙ, in the gas", "Ions by the loss of F from HfF₄₋ₙClₙ, in the gas", "Ions by the loss of F from HfF₄₋ₙ(NMe2)ₙ, in the gas", "Ions by the loss of F from HfF₄₋ₙ(OH)ₙ, in the gas"], "method": {"program": "PySCF 2.15.1, with density fitting. Our own code converges most of its orbitals, by direct minimisation, moves the atoms, and does some of its sums in a faster order.", "structures": "Relaxed in ωB97X-D3(BJ) and def2-TZVP (def2-SVP on C and H past 12 atoms), with core potentials beyond Kr, and with diffuse s and p functions for an anion. Differences of its forces gave the harmonic vibrations. Hirshfeld's charges and spins rest on spherical, spin-restricted Hartree–Fock atoms in their ground configurations, with fractional fillings.", "search": "A neutral's shapes, conformers and spins were searched with the learned potential OrbMol-v2, and then with DFT. Each ion was relaxed in its likely spins, first in def2-SVP, from the neutral's structure, from forms that the potential proposed and, with up to 8 atoms, from stretched and bent ones. It's the lowest form that any start reached, even if its bonds changed. Other isomers weren't searched for, and may lie lower.", "energies": "Differences of single points on those structures, with all electrons and scalar relativity (X2C), in x2c-TZVPPall with diffuse s, p and d functions (on H, x2c-TZVPall with a diffuse s). Each electronic state is the lowest found in ωB97X-D3(BJ), and the other methods start from it. Open shells are unrestricted, and so is a singlet where that was found to lower it. The main method is ωB97M-V, whose VV10 term is added after convergence, and B2GP-PLYP is a double hybrid. Each species has the spin that is lowest in ωB97M-V, unless all three other functionals put another lower. PBE0, and r²SCAN more so, tend to spread a hole or an extra electron too widely, which makes such ions too stable. An anion counts only if it holds its electron, in ωB97M-V and at its own structure, since the energy of one that doesn't depends on the basis.", "CCSD(T)": "On BHandHLYP's determinant of the same state, in x2c-QZVPPall with diffuse s to f functions (on H, x2c-TZVPPall with diffuse s and p). The empty orbitals are cut to the natural ones with fillings over about 10⁻⁴, and MP2 adds the rest. The valence is correlated, with the outer core of groups 1 to 12 and the filled d shell of groups 13 and 14. It isn't extrapolated to a complete basis.", "shared_terms": "Every method's value includes the same spin–orbit shift, from two-component X2C with Boettger's screening, in a split-valence basis, with 30% exact and 70% non-collinear Slater exchange, whose spin part is scaled where a transition metal's spin would otherwise change. In tests that scaling itself lowered a state by up to 0.14 eV (2% of an ionisation energy), and which states had it isn't recorded. The shift can also miss much of a degenerate level's lowering, which matters most in small radicals of heavy metals. Adiabatic values and thresholds are for 0 K, with the same unscaled zero-point energies. Vertical ones have none. An affinity is positive where the anion lies below the neutral.", "neutrals_whose_search_was_refined_in_PBE0-D3(BJ)_in_dft": ["HfF4", "HfF3"]}, "checks_against_measurements": ["On 24 measured vertical ionisation energies of transition metals' compounds (d⁰ and d¹⁰ halides and oxides, metallocenes and two carbonyls), ωB97M-V is off by a mean of 0.22 eV (2.3%), which passes the limit of 5% that was set beforehand, as do its trends. It had no case like this one, so this counts as unchecked.", "On 23 measured adiabatic ionisation energies of transition metals' compounds (small oxides, carbonyls, Cp compounds and three monofluorides), ωB97M-V is off by a mean of 0.22 eV (2.9%), which passes the limit of 5% that was set beforehand, as do its trends. It had no case like this one, so this counts as unchecked.", "On 36 measured adiabatic electron affinities of transition metals' compounds (mostly oxides and carbonyls, with only two halides), ωB97M-V is off by a mean of 0.20 eV (9.8%), which passes the limit of 12% that was set beforehand, as do its trends. It had no case like this one, so this counts as unchecked.", "On 14 measured vertical detachment energies (two thirds of them of metal halides' closed-shell anions), ωB97M-V is off by a mean of 0.13 eV (2.7%), but that is too few to judge. It gave no value for 1 more. Its mean signed error is -2.0%, and its largest is 0.22 eV. Its differences between related molecules are 17% off, and 5 of the 5 that are clearly not zero have the right sign. The other methods' mean errors are PBE0-D3(BJ) 11.1% on 14, r²SCAN-D4 15.0% on 14, B2GP-PLYP-D3(BJ) 5.4% on 14, CCSD(T) 1.2% on 14.", "On 16 measured thresholds of dissociative ionisation (of halomethanes, three hydrides and three carbonyls), ωB97M-V is off by a mean of 0.25 eV (2.1%), which passes the limit of 3% that was set beforehand, as do its trends. It had no case like this one, so this counts as unchecked.", "Vertical affinities and the other thresholds have no check of their own."], "check_of_the_search": "120 of these molecules, of up to 25 atoms, were drawn at random and calculated again from other starts, with twice the search. Of 63 main-group ones, 59 kept their ionisation energies and adiabatic affinity within 0.05 eV (about 0.5% of an ionisation energy), and in 1 a value changed by over 0.2 eV or only one search found the ion. Of 57 with a transition metal, 54 kept their ionisation energies and adiabatic affinity within 0.05 eV (about 0.5% of an ionisation energy), and in none a value changed by over 0.2 eV or only one search found the ion.", "check_in_a_second_code": "Psi4 1.11 repeated ωB97M-V's single points for 56 small molecules drawn at random, from its own first guess and with no search for the electronic state. Of 99 adiabatic ionisation energies and affinities, 88 agree within 0.02 eV (about 0.2% of an ionisation energy, or 1% of an affinity), and 9 differ by over 0.1 eV. In 8 of those Psi4's total energies are the higher, as they would be if it stopped in a higher state. The median difference is 0.3 meV. ", "doubts": ["Some of these results are doubtful; see the notes after them."], "ionisation": {"vertical_ionisation_energy": {"eV": {"ωB97M-V": 15.04, "PBE0-D3(BJ)": 14.44, "r²SCAN-D4": 13.82, "B2GP-PLYP-D3(BJ)": 14.96, "CCSD(T)": 15.42}, "agreement": "They agree on its sign, and span 1.60 eV (11% of ωB97M-V's).", "of_which_eV": {"spin–orbit": -0.01}}, "adiabatic_ionisation_energy": {"eV": {"ωB97M-V": 14.04, "PBE0-D3(BJ)": 13.87, "r²SCAN-D4": 13.72, "B2GP-PLYP-D3(BJ)": 14.25, "CCSD(T)": 14.34}, "agreement": "They agree on its sign, and span 0.62 eV (4% of ωB97M-V's).", "of_which_eV": {"zero-point": -0.02, "spin–orbit": 0.03}}, "the_ion's_relaxation_from_the_neutral's_structure_in_ωB97M-V_eV": -1.03, "the_orbital_that_is_emptied_in_ωB97M-V": {"percent_on": {"F 2p": 99}, "rms_radius_Å": 2.0, "without_that_electron_it_is_a": "doublet"}}, "attachment": {"adiabatic_electron_affinity": {"eV": {"ωB97M-V": 0.38, "PBE0-D3(BJ)": 0.41, "r²SCAN-D4": 0.43, "B2GP-PLYP-D3(BJ)": 0.4, "CCSD(T)": 0.41}, "agreement": "They agree on its sign, and span 0.05 eV (13% of ωB97M-V's).", "of_which_eV": {"zero-point": 0.04, "spin–orbit": -0.05}}, "anion's_vertical_detachment_energy": {"eV": {"ωB97M-V": 2.06, "PBE0-D3(BJ)": 2.17, "r²SCAN-D4": 2.19, "B2GP-PLYP-D3(BJ)": 2.09, "CCSD(T)": 2.05}, "agreement": "They agree on its sign, and span 0.14 eV (7% of ωB97M-V's).", "of_which_eV": {"spin–orbit": 0.0}}, "the_extra_electron's_orbital_in_the_relaxed_anion_in_ωB97M-V": {"percent_on": {"Hf 5d": 49, "Hf 6s": 42, "beyond the free atoms' filled and partly filled shells": 5}, "rms_radius_Å": 1.9, "without_that_electron_it_is_a": "singlet"}, "notes": ["At the neutral's structure, HfF4⁻ isn't bound in these calculations, so no vertical affinity is given."]}, "breaking": {"a_threshold_is": "The least energy that an electron has to bring, for two parts at rest in their lowest forms. An ion can appear later than that, since no barrier or rate of breaking is calculated, and attachment happens only at the molecule's resonances, which aren't calculated either. A negative threshold means that the step gives out energy. To break a bond into neutrals or an ion pair, an electron usually has to excite the molecule first, which can take several eV more than the energy given. Only the breaks that are listed were calculated, and another, such as one within a ligand or the loss of H2 or HX, may need less.", "breaks": [{"parts": [{"species": "HfF3", "name": "hafnium trifluoride", "spins": {"HfF3": "doublet", "HfF3⁺": "singlet", "HfF3⁻": "singlet"}, "in_ωB97M-V_eV": {"adiabatic ionisation energy": 7.99, "adiabatic electron affinity": 1.24}}, {"species": "F", "name": "fluorine atom", "spins": {"F": "doublet", "F⁺": "triplet", "F⁻": "singlet"}, "in_ωB97M-V_eV": {"adiabatic ionisation energy": 17.43, "adiabatic electron affinity": 3.34}}], "thresholds": [{"bond dissociation energy at 0 K": "HfF4 → HfF3 + F", "eV": {"ωB97M-V": 6.94, "PBE0-D3(BJ)": 6.76, "r²SCAN-D4": 6.9, "B2GP-PLYP-D3(BJ)": 6.92, "CCSD(T)": 6.95}, "agreement": "They agree on its sign, and span 0.19 eV (3% of ωB97M-V's).", "of_which_eV": {"zero-point": -0.07, "spin–orbit": 0.05}}, {"dissociative ionisation": "e⁻ + HfF4 → HfF3⁺ + F + 2 e⁻", "eV": {"ωB97M-V": 14.93, "PBE0-D3(BJ)": 14.81, "r²SCAN-D4": 14.95, "B2GP-PLYP-D3(BJ)": 14.97, "CCSD(T)": 14.98}, "agreement": "They agree on its sign, and span 0.17 eV (1% of ωB97M-V's).", "of_which_eV": {"zero-point": -0.05, "spin–orbit": 0.01}, "dissociation_energy_of_HfF4⁺_into_these_in_ωB97M-V_eV": 0.9}, {"dissociative ionisation": "e⁻ + HfF4 → HfF3 + F⁺ + 2 e⁻", "eV": {"ωB97M-V": 24.37, "PBE0-D3(BJ)": 24.19, "r²SCAN-D4": 24.43, "B2GP-PLYP-D3(BJ)": 24.29, "CCSD(T)": 24.28}, "agreement": "They agree on its sign, and span 0.24 eV (1% of ωB97M-V's).", "of_which_eV": {"zero-point": -0.07, "spin–orbit": 0.05}, "dissociation_energy_of_HfF4⁺_into_these_in_ωB97M-V_eV": 10.33}, {"dissociative attachment": "e⁻ + HfF4 → HfF3⁻ + F", "eV": {"ωB97M-V": 5.7, "PBE0-D3(BJ)": 5.64, "r²SCAN-D4": 5.88, "B2GP-PLYP-D3(BJ)": 5.69, "CCSD(T)": 5.63}, "agreement": "They agree on its sign, and span 0.25 eV (4% of ωB97M-V's).", "of_which_eV": {"zero-point": -0.09, "spin–orbit": 0.06}, "dissociation_energy_of_HfF4⁻_into_these_in_ωB97M-V_eV": 6.08}, {"dissociative attachment": "e⁻ + HfF4 → HfF3 + F⁻", "eV": {"ωB97M-V": 3.6, "PBE0-D3(BJ)": 3.54, "r²SCAN-D4": 3.62, "B2GP-PLYP-D3(BJ)": 3.56, "CCSD(T)": 3.61}, "agreement": "They agree on its sign, and span 0.08 eV (2% of ωB97M-V's).", "of_which_eV": {"zero-point": -0.07, "spin–orbit": 0.05}, "dissociation_energy_of_HfF4⁻_into_these_in_ωB97M-V_eV": 3.98}, {"ion pair": "e⁻ + HfF4 → HfF3⁺ + F⁻ + e⁻", "eV": {"ωB97M-V": 11.6, "PBE0-D3(BJ)": 11.59, "r²SCAN-D4": 11.66, "B2GP-PLYP-D3(BJ)": 11.62, "CCSD(T)": 11.64}, "agreement": "They agree on its sign, and span 0.07 eV (1% of ωB97M-V's).", "of_which_eV": {"zero-point": -0.05, "spin–orbit": 0.01}}]}], "notes": ["In ωB97M-V the lowest dissociative ionisation here is e⁻ + HfF4 → HfF3⁺ + F + 2 e⁻, at 14.93 eV. It's the lowest in the other methods too.", "In ωB97M-V the lowest dissociative attachment here is e⁻ + HfF4 → HfF3 + F⁻, at 3.60 eV. It's the lowest in the other methods too."]}, "structures": [{"species": "HfF4", "spin": "singlet", "in_ωB97X-D3(BJ)": {"parts": [{"part": "Hf", "count": 1, "Hirshfeld_charge_e": 1.07}, {"part": "F", "count": 4, "distances_Å": {"Hf–F": 1.904}, "Hirshfeld_charge_e": -0.27}], "angles_degrees": {"F–Hf–F": [109, 110]}, "zero_point_energy_eV": 0.214, "harmonic_wavenumbers_cm⁻¹": "163 165 166 169 170 648 648 649 675", "atoms_Å": "Hf 0.000 0.000 0.000; F 1.384 -1.047 -0.784; F 0.589 1.803 0.162; F -0.420 -0.685 1.726; F -1.550 -0.068 -1.104"}}, {"species": "HfF4⁺", "spin": "doublet", "⟨S²⟩_in_ωB97M-V": 0.76, "starts_relaxed": {"by the learned potential": 20, "by DFT": 9}, "in_ωB97X-D3(BJ)": {"parts": [{"part": "Hf", "count": 1, "Hirshfeld_charge_e": 1.38, "Hirshfeld_spin": -0.02}, {"part": "F", "count": 2, "distances_Å": {"Hf–F": 2.017}, "Hirshfeld_charge_e": -0.01, "Hirshfeld_spin": 0.51}, {"part": "F", "count": 2, "distances_Å": {"Hf–F": 1.852}, "Hirshfeld_charge_e": -0.19, "Hirshfeld_spin": 0.0}], "angles_degrees": {"F–Hf–F": [59, 115, 118]}, "zero_point_energy_eV": 0.198, "harmonic_wavenumbers_cm⁻¹": "60 123 126 170 328 334 580 728 738", "atoms_Å": "Hf 0.000 0.000 0.000; F 1.388 -1.462 0.079; F 0.580 1.750 0.170; F 0.148 -1.192 1.619; F -1.460 -0.239 -1.115"}}, {"species": "HfF4⁻", "spin": "doublet", "⟨S²⟩_in_ωB97M-V": 0.75, "starts_relaxed": {"by the learned potential": 20, "by DFT": 9}, "in_ωB97X-D3(BJ)": {"parts": [{"part": "Hf", "count": 1, "Hirshfeld_charge_e": 0.46, "Hirshfeld_spin": 0.92}, {"part": "F", "count": 4, "distances_Å": {"Hf–F": 1.982}, "Hirshfeld_charge_e": -0.36, "Hirshfeld_spin": 0.02}], "angles_degrees": {"F–Hf–F": [93, 94, 150, 152]}, "zero_point_energy_eV": 0.171, "harmonic_wavenumbers_cm⁻¹": "28i 94 157 159 212 520 524 525 568", "atoms_Å": "Hf 0.000 0.000 0.000; F -0.543 1.860 -0.414; F 1.447 0.568 1.231; F -0.301 -1.713 0.949; F -0.656 -0.706 -1.732"}}], "notes_on_the_results": {"doubts": ["ωB97M-V is 0.38 eV from CCSD(T) for the vertical ionisation energy, so the main value is unsure."]}, "run_times": ["ωB97X-D3(BJ) relaxations of a neutral species, with its vibrations, and its single points in four functionals and with spin–orbit coupling, and its ions at that structure, its Hartree–Fock orbitals and its dipole in small fields, in PySCF, 3 runs (1 to 5 atoms): 14 to 573 s each on 4 vCPUs (AMD EPYC).", "CCSD(T) in a quadruple-zeta basis, in PySCF, 11 runs (4 to 5 atoms): 70 to 1,197 s each on 16 vCPUs (AMD EPYC, Intel Xeon).", "search over the ions' shapes, conformers and spins, with the learned potential OrbMol-v2, 2 runs (4 to 5 atoms): 17 to 23 s each on 4 vCPUs (AMD EPYC).", "ωB97X-D3(BJ) relaxations of a cation, with its vibrations, and its single points in four functionals and with spin–orbit coupling, in PySCF, 3 runs (1 to 5 atoms): 10 to 1,082 s each on 4 vCPUs (AMD EPYC).", "ωB97X-D3(BJ) relaxations of an anion, with its vibrations, and its single points in four functionals and with spin–orbit coupling, in PySCF, 3 runs (1 to 5 atoms): 13 to 763 s each on 4 vCPUs (AMD EPYC).", "CCSD(T) in a quadruple-zeta basis, in PySCF, 3 runs (1 atoms): 7 to 8 s each on 4 vCPUs (AMD EPYC)."]}